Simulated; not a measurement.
{"formula": "MgGe(SO4)3", "space_group": "R3c", "property": "a calculation that gave no result", "of": {"calculation": "a switching path"}, "method": {"name": "a switching path, for the crystal as relaxed in r²SCAN", "program": "The DFT code for the ground state"}, "notes": ["The remaining notes are on the crystal's structure and ground state.", "The gap in r²SCAN is typically 20 to 30% too narrow, by our tests."], "caution": "The crystal's structure or ground state is in some doubt; see the notes after the results.", "structure": {"cell": {"a": 8.139, "c": 22.682}, "sites": [["Mg", "6a", 0, 0, 0.0018], ["Ge", "6a", 0, 0, 0.2024], ["S", "18b", 0.0625, 0.3688, 0.2724], ["O", "18b", 0.0537, 0.2137, 0.5592], ["O", "18b", 0.0902, 0.207, 0.2543], ["O", "18b", 0.1009, 0.463, 0.6242], ["O", "18b", 0.1988, 0.4431, 0.3247]], "relaxed_in": "r²SCAN", "starting_structure": "a calculated one from the Materials Project"}, "ground_state": {"method": "r²SCAN", "program": "dft", "energy_above_hull_meV_per_atom": 3, "magnetic_order": "none"}, "notes_on_the_results": {"notes": ["The polarisation would be the change from a reference, a non-polar structure halfway to the reversed crystal, and each near one that DFT was given couldn't be relaxed, or changed too far as it relaxed. The search went on to far references, which take a large shear, or a shift of over 1.2 Å for some atom or 0.56 Å as a root mean square. Their paths' values are printed only for comparison, since a real crystal may well not switch by so long a route. A far one, in space group C2/c, lies 113 meV per atom above the crystal. Its unrelaxed path's barrier is 418 meV per atom, and it carries 52.4 μC/cm². Of five far references that were found, DFT was given only the one that a learned potential, PET-OMat, chose after relaxing each itself. No value here is the potential's.", "The remaining notes are on the crystal's structure and ground state.", "The crystal's relaxation moved far from the starting structure."]}, "run_times": {"this_calculation": ["r²SCAN relaxation, 5 runs (34 atoms): from 18 s (24 k-points, 2 steps) to 73 s (3×3×3 k-mesh, 18 steps) on 16 vCPUs (Intel Xeon), summing to 3.5 min.", "The learned potential PET-OMat, screening of polarisation-switching paths (34 atoms, 5 paths): 80 s on 4 vCPUs (AMD EPYC).", "r²SCAN single point (34 atoms, 80 k-points): 24 s on 16 vCPUs (Intel Xeon).", "r²SCAN single point with band energies, 2 runs (34 atoms, 24 k-points): 16 s (bands at 19 k-points) and 63 s (bands at 59 k-points) on 16 vCPUs (Intel Xeon).", "r²SCAN single point with Berry-phase polarisation, 11 runs (34 atoms, 3×3×3 k-mesh): 28 to 48 s each on 4 vCPUs (Intel Xeon), summing to 7.6 min.", "Together these used 2.0 vCPU-hours."]}}